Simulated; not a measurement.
{"formula": "Ru(CO)6(BF4)2", "space_group": "I4/m", "property": "effective masses", "method": {"name": "r²SCAN+rVV10 without spin–orbit coupling or phonons, as the bare bands' conductivity masses, averaged over each edge's carriers at 300 K", "program": "The DFT code and BoltzTraP2 26.3.1"}, "notes": ["A carrier's mass is the harmonic mean over directions.", "The distance to the next band is the least at one k-point, among the states within 0.1 eV of the edge.", "Coordinates of k are in the reciprocal axes of the conventional cell.", "The remaining notes are on the crystal's structure and ground state.", "In a crystal of molecules, the gap in r²SCAN+rVV10 was typically 35 to 45% narrower than by G₀W₀ in our tests."], "values": {"electron_mass_mₑ": 9.0, "electron_masses_by_direction_mₑ": {"in the ab plane": 12, "along c": 5.8}, "electron_density_of_states_mass_mₑ": 13, "effective_density_of_conduction_states_at_300_K_per_cm3": 1.2e+21, "conduction_bottom_at": "zone-boundary point k = (0.5, 0, 0.5)", "distance_to_the_next_conduction_band_eV": 0.0, "hole_mass_mₑ": 13, "hole_masses_by_direction_mₑ": {"in the ab plane": 14, "along c": 12}, "hole_density_of_states_mass_mₑ": 16, "effective_density_of_valence_states_at_300_K_per_cm3": 1.6e+21, "valence_top_at": "zone-boundary point k = (0.5, 0.5, 0)", "distance_to_the_next_valence_band_eV": 0.0}, "structure": {"cell": {"a": 7.291, "c": 10.818}, "sites": [["Ru", "2a", 0, 0, 0], ["B", "4d", 0, 0.5, 0.25], ["C", "4e", 0, 0, 0.1855], ["C", "8h", 0.1502, 0.2299, 0], ["O", "4e", 0, 0, 0.2892], ["O", "8h", 0.2354, 0.358, 0], ["F", "16i", 0.0851, 0.6322, 0.1755]], "relaxed_in": "r²SCAN+rVV10", "starting_structure": "a calculated one from the Materials Cloud three-dimensional crystals database, as copied in the data set Massive Atomic Diversity"}, "ground_state": {"method": "r²SCAN+rVV10", "program": "dft", "energy_above_hull_meV_per_atom": 47, "magnetic_order": "none"}, "notes_on_the_results": {"on_the_method": {"known_error": "We have no test on crystals of molecules or on bands as narrow as its electrons' and holes', whose masses depend strongly on the functional, and whose real carriers often hop as small polarons."}}, "run_times": {"this_property": ["r²SCAN+rVV10 single point with band energies, 5 runs (23 atoms, 4×4×4 k-mesh): from 4 s (bands at 27 k-points) to 23 s (bands at 320 k-points) on 16 vCPUs (AMD EPYC), summing to 59 s.", "BoltzTraP2, band interpolation and Boltzmann transport (23 atoms, 14 bands, 257 irreducible k-points): 9 s on 4 vCPUs (AMD EPYC).", "Together these used 16 vCPU-minutes."]}}